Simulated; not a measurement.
{"material": "amorphous SiO₂/largely crystalline HfO₂ with an oxide layer of 50% Be and 50% Nb", "family": "dipole layers between amorphous silica and largely crystalline hafnia", "design": {"dopant": "Nb", "codopant": "Be", "share": 50}, "added_cations_1e14_per_cm2": {"Be": 3.63, "Nb": 3.63}, "method": "Learned potentials made this structure. NEP89 quenched the two films, and PET-MAD relaxed them, and then, with every mass set to 25 u, melted the middle of the stack at 5000 K, held it at 3200 K for 4.5 ps, cooled it to 1400 K in 9 ps and then to 100 K, and relaxed it. r²SCAN in our DFT code at 500 eV (PAW, Γ point, dipole correction) then relaxed it for up to 12 steps, towards 0.12 eV/Å. Atoms tagged 0 stayed where the potentials put them, and those tagged 2 moved as one body. The undoped stacks' and crystalline oxides' values were calculated beforehand in our DFT code, with the same PAW files. A threshold shift is the vacuum step of a blank, which is the same stack with a layer of HfO₂, less this stack's.", "check_against_measurements": {"summary": "This method missed its check against measured shifts twice. At first, against the stack with no layer, only three of La, Al, Y, Mg and Sc had the right sign, where four were asked. The blank was brought in after that, and Ti, Ta, Sr and three lanthanides were tried, the last with Y standing in for them in the melt. Differences between layers were then 0.32 V off (root mean square), where 0.25 was allowed and predicting no change gives 0.44. Against the blank, ten of the 11 shifts were too negative, and two of the three measured as positive weren't reproduced. The most negative shift was about twice the largest reported for it, and for the four new elements with negative measured shifts, differences were no better than predicting none. So the check supports a large change's direction, and not its size. Most measured doses are unknown, and two values are inferred from abstracts. The other elements, and the gap, thickness and energy, are unchecked.", "properties": {"threshold shift": {"bar": "missed, with differences between layers 0.32 V off, where 0.25 was allowed and predicting no change gives 0.44, and two of three measured positive shifts not reproduced", "least_change_taken_as_resolved": "0.75 V"}}}, "limits": "There is no silicon channel, gate metal or fixed charge, and the layer was put at the interface by hand. The potentials have no explicit long-range electrostatics. PET-MAD's energies favour large dipoles more than r²SCAN's do, so it probably exaggerates differences between layers. The slab's free faces can set its gap. The melt's height is fixed by an assumed volume for each oxide, which the added thickness mostly repeats.", "zero_of_the_shifts": "The blank only adds HfO₂ to HfO₂, which should shift nothing, yet its vacuum step lies 0.26 ± 0.05 V from that of the stack with no layer, for an unknown cause. So the zero of these shifts is unsure by about that much, and those from the blank were mostly more negative than the measured ones. This layer's mean shift is negative from the blank and positive from the stack with no layer, so the calculation doesn't show which way it moves a threshold.", "cells": 126, "threshold_shift_V": {"mean": -0.103, "standard_error": 0.074}, "added_thickness_angstrom": {"mean": 2.241, "standard_error": 0.023}, "slab_gap_r2SCAN_plus_HSE06_opening_eV": {"mean": 4.375, "standard_error": 0.037}, "energy_per_cation_from_crystalline_oxide_eV": {"mean": 0.267, "standard_error": 0.033}, "single_cells_shifts_V": [0.53, 0.12, 0.17, 0.22, 0.01, 1.08, -0.75, -0.15, -1.22, -0.44, -0.19, 0.03, 0.0, -0.49, -1.06, -0.37, -0.83, -1.14, 0.8, 0.93, -0.82, 0.57, 0.85, 1.11, 0.17, 0.7, -1.73, -1.59, 0.49, 1.26, -0.28, -0.54, 0.1, 1.71, -0.35, 1.22, 0.4, -0.57, -0.44, 0.39, -1.27, 0.5, -0.6, 1.02, -0.26, -0.77, 0.23, 0.75, -0.35, -1.64, -0.48, -0.51, 0.79, -0.19, 0.19, 0.55, 0.57, 0.11, 0.78, 1.24, -0.56, -0.43, 0.31, -0.14, 0.39, 0.38, -0.88, 0.11, -2.61, 1.49, 1.97, -0.32, 0.55, 0.35, 0.48, -0.76, -0.94, -1.28, -0.09, 0.93, -0.43, 0.3, -1.17, -1.89, 0.52, -0.4, -0.27, -0.03, -0.1, -1.34, 0.72, 0.37, 0.99, 0.65, -1.41, 0.34, -0.77, -0.49, -0.5, 1.04, -0.82, -0.84, -0.41, -0.22, -1.25, 0.4, 0.26, -0.46, -0.67, -1.16, -0.29, -1.06, -0.11, 0.75, -0.34, 0.27, -2.56, -0.12, 0.61, 0.48, 0.92, -0.75, -0.82, -0.77, -0.17, 0.48], "report": "Means over 126 cells, each ± its standard error. Learned potentials melted, quenched and relaxed them, and r²SCAN relaxed their middles further.\nLeft out: 2 because the gap was under 0.2 eV.\nThreshold shift from the blank: −0.10 ± 0.07 V. Single cells scatter by 0.83 V, with quartiles of −0.59, −0.12 and +0.49 V.\nThat is a dipole of −0.04 ± 0.03 D for each added cation, counted positive where the hafnia's side is positive.\nFrom the stack with no layer, the shift would be +0.17 ± 0.07 V. The check against measurements didn't settle which zero is better. The two zeros give opposite signs here.\nFormal ionic charges on the same atoms, with no electronic screening, would give −0.54 ± 0.31 V from the blank.\nIn 4 of the cells, HSE06 at fixed atoms moves the shift by +0.01 ± 0.01 V. That isn't included.\nNo measured shift was compared for Be.\nNo measured shift was compared for Nb.\nBe: effective coordination number 3.2, with Be–O bonds of 1.57 Å. Of its oxygens, 41% also bind Si and 51% Hf. Its depths have a standard deviation of 2.3 Å.\nNb: effective coordination number 4.6, with Nb–O bonds of 1.91 Å. Of its oxygens, 27% also bind Si and 60% Hf. Its depths have a standard deviation of 1.6 Å.\nAgainst the stack with no layer, Si–O–Si bridges change by −1.9 ± 0.2 a cell, and oxygens on just one Si by +3.8 ± 0.4. Against the blank, whose HfO₂ itself opens about two bridges, they change by +0.2 ± 0.2 and −0.4 ± 0.3.\nThickness added to the stack with no layer: +2.24 ± 0.02 Å. The melt was held 2.12 Å taller, by an assumed 29.2 Å³ for each added cation with its oxygen, so this thickness mostly repeats an input.\nGap of the whole slab: 4.37 ± 0.04 eV, against 5.09 in the blank. It is r²SCAN's mean of 3.19 eV, plus the 1.18 eV that HSE06 adds in 4 of the cells.\nIn r²SCAN the highest filled state lies 95% on O, with 36% in the two unmelted outer layers. In r²SCAN the lowest empty state lies 60% on Nb, 33% on O, with 2% in the two unmelted outer layers. A state's shares are as our DFT code divides it among the atoms, and another division would give other shares.\nEnergy to take in a cation from BeO (space group 186, relaxed in r²SCAN in VASP) and Nb₂O₅ (space group 15, relaxed in r²SCAN in VASP): +0.27 ± 0.03 eV. It includes what the fast quench leaves in the glass.\nr²SCAN's root mean square force on the melted atoms was 0.17 eV/Å before it relaxed them. The largest force left in a cell has a median of 0.10 eV/Å, and is at most 1.06.", "run_times": ["melt and quench of 2 cells with the learned potential PET-MAD, 64 runs (166 atoms): 3,505 to 8,430 s each on 4 vCPUs (AMD EPYC).", "r²SCAN relaxation in our DFT code, 128 runs (166 atoms): 115 to 928 s each on 16 vCPUs (AMD EPYC, Intel Xeon).", "HSE06 single point in our DFT code, 4 runs (166 atoms): 408 to 660 s each on 16 vCPUs (AMD EPYC, Intel Xeon)."]}